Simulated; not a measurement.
{"formula": "Ba5SnS6", "space_group": "C2/m", "property": "refractive index and optical absorption", "method": {"name": "r²SCAN+rVV10 by independent particles, moved to HSE06's gap, without excitons, local fields, phonons or spin–orbit coupling", "program": "dft", "known_error": "In our tests on 54 crystals with direct gaps over 1.2 eV, it missed the refractive index measured below the gap by 3% on average, while Abbe numbers were about a quarter too high, and absorption near the edge was often only half the measured."}, "notes": ["The onsets share the error of HSE06's gap. In our tests on 150 semiconductors to which it gave 1 to 4 eV, HSE06 missed the measured gap by 0.3 eV on average, and was up to about 1 eV too narrow in ionic ones.", "Coordinates of k are in the reciprocal axes of the conventional cell.", "The remaining notes are on the crystal's structure and ground state.", "The gap in r²SCAN+rVV10 is typically 20 to 30% too narrow, by our tests."], "structure": {"cell": {"a": 7.722, "b": 13.371, "c": 7.716, "beta": 109.48}, "sites": [["Ba", "2a", 0, 0, 0], ["Ba", "4g", 0, 0.3341, 0], ["Ba", "4h", 0, 0.1668, 0.5], ["Sn", "2d", 0, 0.5, 0.5], ["S", "4i", 0.2583, 0, 0.744], ["S", "8j", 0.2431, 0.3384, 0.7445]], "relaxed_in": "r²SCAN+rVV10", "starting_structure": "a calculated one from the Alexandria database"}, "values": {"refractive_index_at_long_wavelengths": 2.3, "electronic_permittivity": 5.31, "refractive_index_at_589_nm": 2.45, "birefringence_at_long_wavelengths": 0.004, "birefringence_at_589_nm": 0.007, "abbe_number": 11, "onset_of_direct_absorption_at_1_per_μm_eV": 3.18, "onset_above_band_gap_eV": 0.62, "onset_of_direct_absorption_at_10_per_μm_eV": 3.73, "direct_absorption_at_589_nm_per_μm": 0, "efficiency_of_an_ideal_solar_cell_0.5_μm_thick_by_direct_absorption_percent": 3.8}, "ground_state": {"method": "r²SCAN+rVV10", "program": "dft", "energy_above_hull_meV_per_atom": 55, "magnetic_order": "none"}, "notes_on_the_results": {"notes": ["Every transition is moved up by 0.52 eV, which makes the least direct gap 2.79 eV, as in HSE06. The band gap in HSE06 is 2.56 eV, and without phonons nothing is absorbed between the two.", "The transition across r²SCAN+rVV10's least direct gap, at a point near k = (0.11, 1, −0.11), is forbidden or nearly so: its Kane energy 2|p|²/m is under 0.01 eV. The first transition at that point whose mean Kane energy is 1 eV or more lies 0.65 eV higher.", "Direct absorption that is under 1 per μm, but can still matter in a thick piece, begins at the least direct gap of 2.79 eV.", "Some polarisation reaches 1 per μm at 3.10 eV, and at 3.31 eV all of them do, a spread of 0.21 eV.", "Up to 10 eV, the mean ε₂, smoothed, has peaks of 8.0 at 4.2 eV, 10 at 5.1 eV and 5.8 at 7.9 eV.", "Sunlight (AM1.5G) offers 5.5 mA/cm² above the band gap of 2.56 eV, of which a film 500 nm thick on a mirror, with no reflection at its front, absorbs 1.9. With only the radiative loss of a perfect absorber with that gap, a film's efficiency would be 3.8%."]}, "run_times": {"this_property": ["HSE06 single point with band energies (12 atoms, 3×3×3 k-mesh, bands at 8 k-points): 5.9 min on 16 vCPUs (Intel Xeon).", "r²SCAN+rVV10 single point with independent-particle optics, 2 runs (12 atoms, 60 k-points): 20 s (1 k-point for the optics, 49 empty bands) and 7.8 min (91 empty bands) on 4 vCPUs (AMD EPYC).", "Together these used 2.1 vCPU-hours."]}}